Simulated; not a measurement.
{"formula": "C8H18Br4Si2", "space_group": "P-1", "property": "Bader charges", "method": {"name": "r²SCAN+rVV10, with Bader's analysis of the density", "program": "our DFT code", "known_error": "In our tests on over 100 crystals, our DFT code's and VASP's mean charges of an element differed by 0.01 e in the median, and by about 0.3 e at most, in perchlorates, where our DFT code's match a calculation with all the electrons."}, "notes": ["Sites are numbered by element in the order of the structure's list, and are given only where an element's atoms differ by 0.05 e or more.", "A Bader charge is not an oxidation state: in a salt it's usually smaller, and in an alloy it also counts how the atoms share the space.", "Our own script averages the atoms' charges, and gives any maximum of the density on a bond between two like atoms of a non-metal or metalloid to those atoms.", "The remaining notes are on the crystal's structure and ground state.", "In a crystal of molecules, the gap in r²SCAN+rVV10 was typically 35 to 45% narrower than by G₀W₀ in our tests."], "values": {"mean_charges_e": {"Si": 1.99, "C": -0.19, "H": 0.02, "Br": -0.69}, "charges_of_unlike_sites_e": {"C1": -0.66, "C2": -0.03, "C3": -0.03, "C4": -0.03}, "mean_basin_volumes_Å3": {"Si": 9.5, "C": 9.6, "H": 7.2, "Br": 39.6}}, "structure": {"cell": {"a": 7.013, "b": 7.527, "c": 8.798, "alpha": 96.86, "beta": 108.42, "gamma": 113.79}, "sites": [["Si", "2i", 0.0183, 0.0277, 0.1399], ["C", "2i", 0.0667, 0.2805, 0.2573], ["C", "2i", 0.0763, 0.2718, 0.4326], ["C", "2i", 0.1276, 0.6759, 0.8349], ["C", "2i", 0.293, 0.4477, 0.2708], ["H", "2i", 0.0862, 0.8375, 0.5706], ["H", "2i", 0.1179, 0.4215, 0.504], ["H", "2i", 0.0973, 0.5302, 0.7642], ["H", "2i", 0.1379, 0.6652, 0.9597], ["H", "2i", 0.2076, 0.234, 0.5009], ["H", "2i", 0.2867, 0.4667, 0.1486], ["H", "2i", 0.2926, 0.7914, 0.8472], ["H", "2i", 0.3274, 0.5913, 0.3482], ["H", "2i", 0.4359, 0.4186, 0.3287], ["Br", "2i", 0.2996, 0.2176, 0.8641], ["Br", "2i", 0.3111, 0.9772, 0.2817]], "relaxed_in": "r²SCAN+rVV10", "starting_structure": "a measured one from the Crystallography Open Database"}, "ground_state": {"method": "r²SCAN+rVV10", "program": "our DFT code", "energy_above_hull_meV_per_atom": 43, "magnetic_order": "none"}, "run_times": {"this_property": ["Our DFT code, r²SCAN+rVV10 single point with Bader charges (32 atoms, 112 k-points): 15 s on 16 vCPUs (AMD EPYC)."]}}